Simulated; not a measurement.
{"formula": "Mg6Ga5Sn", "space_group": "Cmmm", "property": "relaxed structure and formation energy", "method": {"name": "r²SCAN", "program": "dft", "known_error": "On alloys and other crystals with few anions or none in our tests, it missed measured formation enthalpies by 0.05 eV per atom and volumes by 1.5% on average. Its competing phases and elements may have used any of our builds. Put on one zero, their energies agreed within 0.13 meV per atom in nine of ten, but about one magnetic run in fifty ended in another state."}, "notes": ["The values with spin–orbit coupling rest on a further run, with no atom moved. All the others leave it out.", "The hull is built from a list of measured and predicted phases of these elements, in the same method. Most of those were relaxed by a learned potential and then loosely by DFT, which in a few left the potential's cell as it was.", "The states at the Fermi level are averaged over about 0.1 eV.", "A label such as Mg1 counts that element's sites, in the structure's order.", "The formation energy is relative to hcp Mg, α-Ga and grey Sn.", "r²SCAN puts grey tin, the reference for Sn, about 0.1 eV per atom too far below white tin, the metal (against the real difference in Mehl et al., arXiv:2010.07168). So a metal's formation energy can be about 0.1 eV too high for each Sn atom, as our fit to measured intermetallics also finds, with a wide scatter. That changes its energy above the hull only where elemental Sn is a competing phase."], "values": {"formation_energy_eV_per_atom": -0.115, "energy_above_hull_meV_per_atom": 74, "cohesive_energy_eV_per_atom": 2.42, "band_gap_eV": 0.0, "states_at_fermi_level_per_eV_per_atom": 0.34, "unenhanced_sommerfeld_coefficient_mJ_per_K2_per_mol_of_atoms": 0.79, "density_g_per_cm3": 4.4, "volume_Å3_per_atom": 19.3, "magnetic_order": "none", "formation_energy_with_spin_orbit_eV_per_atom": -0.114, "band_gap_with_spin_orbit_eV": 0.0, "states_at_fermi_level_with_spin_orbit_per_eV_per_atom": 0.33, "dimensions_of_bonding": 3, "is_polar": false, "nearest_neighbours_Å": {"Mg–Ga": 2.91, "Ga–Ga": 2.94, "Mg–Sn": 3.05}, "neighbours": {"Mg1": "6 Ga (2 at 2.91, 2 at 2.92 and 2 at 3.12 Å), 2 Sn at 3.05 Å and 4 Mg at 3.09 Å [cuboctahedron]", "Mg2": "7 Ga at 2.92 to 3.04 Å, 4 Mg (2 at 3.04 and 2 at 3.09 Å) and 1 Sn at 3.06 Å [cuboctahedron]", "Ga1": "8 Mg (4 at 2.92 and 4 at 2.95 Å) and 4 Ga at 3.06 Å [cuboctahedron]", "Ga2": "8 Mg (2 at 2.91, 2 at 2.92 and 4 at 2.93 Å) and 4 Ga (2 at 3.06 and 2 at 3.10 Å) [cuboctahedron]", "Ga3": "2 Ga at 2.94 Å, 8 Mg (2 at 2.95, 4 at 3.04 and 2 at 3.12 Å) and 2 Sn at 3.14 Å [cuboctahedron]", "Sn": "8 Mg (4 at 3.05 and 4 at 3.06 Å) and 4 Ga at 3.14 Å [cuboctahedron]"}, "lowest_mixture_of_other_formulas": [{"formula": "MgGa", "space_group": "Cmcm", "share_of_atoms": 0.5, "formation_energy_eV_per_atom": -0.173, "structure_is_by_analogy": true}, {"formula": "MgGa2", "space_group": "P6_3/mmc", "share_of_atoms": 0.25, "formation_energy_eV_per_atom": -0.149, "structure_is_from": "the Materials Project"}, {"formula": "Mg2Sn", "space_group": "Fm-3m", "share_of_atoms": 0.25, "formation_energy_eV_per_atom": -0.26, "structure_is_from": "the Materials Project"}], "energy_above_that_mixture_meV_per_atom": 74}, "structure": {"cell": {"a": 4.345, "b": 13.055, "c": 8.168}, "sites": [["Mg", "4k", 0, 0, 0.238], ["Mg", "8n", 0, 0.3313, 0.2401], ["Ga", "2b", 0.5, 0, 0], ["Ga", "4i", 0, 0.1655, 0], ["Ga", "4j", 0, 0.174, 0.5], ["Sn", "2c", 0.5, 0, 0.5]], "relaxed_in": "r²SCAN", "before_relaxation": {"source": "a calculated one from the Alexandria database", "space_group": "C2/m", "cell": {"a": 4.465, "b": 13.147, "c": 8.198, "beta": 92.1}, "sites": [["Mg", "4i", 0.4999, 0, 0.7603], ["Mg", "8j", 0.0037, 0.169, 0.2392], ["Ga", "2a", 0, 0, 0], ["Ga", "4g", 0, 0.336, 0], ["Ga", "4h", 0, 0.326, 0.5], ["Sn", "2c", 0, 0, 0.5]]}}, "notes_on_the_results": {"notes": ["DFT reaches this structure both by itself and after a learned potential has taken the relaxation's first steps. No distortion of lower symmetry was looked for, except any that an order of spins or orbitals brings, so the crystal may be unstable against one.", "The crystal's relaxation began in space group C2/m with 12 atoms in the primitive cell, and ended within 0.03 Å of the higher symmetry of space group Cmmm.", "Another structure of this formula, one from Alexandria in space group C2/m, is level with the crystal, and has nearly the same volume.", "No moments survive from a start with parallel spins."]}, "run_times": {"relaxation_and_ground_state": ["The learned potential PET-MAD, first guess at the structure, which DFT may not use (12 atoms): 9 s on 4 vCPUs (Intel Xeon).", "r²SCAN single point, 3 runs (12 atoms): from 10 s (144 k-points, light settings) to 18 s (45 k-points, spin-polarised) on 4 vCPUs (AMD EPYC), summing to 45 s.", "r²SCAN single point, 2 runs (12 atoms): 10 s (144 k-points, spin-polarised, light settings) and 15 s (384 k-points) on 16 vCPUs (AMD EPYC).", "r²SCAN relaxation, 6 runs (12 atoms): from 7 s (72 k-points, 2 steps) to 27 s (162 k-points, 12 steps) on 16 vCPUs (AMD EPYC), summing to 1.9 min.", "r²SCAN single point with band energies (12 atoms, 216 k-points, bands at 257 k-points): 22 s on 16 vCPUs (Intel Xeon).", "r²SCAN single point with density of states (12 atoms, 96 k-points, 768-point k-mesh for the density of states): 11 s on 16 vCPUs (AMD EPYC).", "r²SCAN+SOC single point with density of states (12 atoms, 96 k-points, 768-point k-mesh for the density of states): 41 s on 16 vCPUs (AMD EPYC).", "Together these used 60 vCPU-minutes."]}}